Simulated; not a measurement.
{"formula": "TiFeNi14", "space_group": "P4/mmm", "property": "magnetic ground state among collinear orders", "method": {"name": "r²SCAN", "program": "dft", "known_error": "On metals of V to Ni other than oxides and halides in our tests, it told rightly whether a magnet has a net moment or is an antiferromagnet in 82 of 96, made strong magnets' net moments 14% too large on average, and gave moments to 13 of 22 that have no magnetic order. Its competing phases and elements may have used any of our builds. Put on one zero, their energies agreed within 0.13 meV per atom in nine of ten, but about one magnetic run in fifty ended in another state."}, "notes": ["The moments are spins alone, and a site's is that within a sphere whose radius is about 0.4 of its atom's shortest bond.", "A label such as Ni1 counts that element's sites, in the structure's order.", "Moments that are too large can reverse the polarisation's sign, as they do in iron.", "r²SCAN puts the magnetic metals Cr, Fe and Co too low in energy beside many of their compounds, so one that has been made can seem unstable, most of all where that element is among its competing phases.", "In our tests r²SCAN made most magnetic metals' net moments too large, a few by over half. A weak moment can be several times too large, and even a large one may not be real."], "caution": "Some of these results are doubtful; see the notes after them.", "values": {"magnetic_order": "ferromagnetic", "kind_of_order_is_decided_in_this_method": true, "net_moment_μB_per_formula_unit": 11.24, "magnetisation_T": 0.76, "site_moments_μB": {"Ti": -0.28, "Fe": 3.22, "Ni1": 0.84, "Ni2": 0.77, "Ni3": 0.76, "Ni4": 0.53, "Ni5": 0.65}, "spin_polarisation_at_fermi_level_percent": -73, "list_of_orders": [{"order": "parallel spins", "energy_meV_per_magnetic_atom": 0}, {"order": "spins opposed in none of the Fe–Fe pairs at 4.97 Å and 1/6 at 7.03 Å", "energy_meV_per_magnetic_atom": 18.0}, {"order": "spins opposed in none of the Fe–Fe pairs at 4.97 Å and 1/3 at 7.03 Å", "energy_meV_per_magnetic_atom": 35}, {"order": "spins opposed in half of the Fe–Fe pairs at 4.97 Å and 2/3 at 7.03 Å", "energy_meV_per_magnetic_atom": 35}, {"order": "spins opposed in all of the Fe–Fe pairs at 4.97 Å and none at 7.03 Å", "energy_meV_per_magnetic_atom": 59}]}, "structure": {"cell": {"a": 4.972, "c": 7.021}, "sites": [["Ti", "1a", 0, 0, 0], ["Fe", "1c", 0.5, 0.5, 0], ["Ni", "1b", 0, 0, 0.5], ["Ni", "1d", 0.5, 0.5, 0.5], ["Ni", "2e", 0, 0.5, 0.5], ["Ni", "2f", 0, 0.5, 0], ["Ni", "8r", 0.252, 0.252, 0.2539]], "relaxed_in": "r²SCAN", "starting_structure": "a calculated one from the Alexandria database"}, "ground_state": {"method": "r²SCAN", "program": "dft", "energy_above_hull_meV_per_atom": 43}, "notes_on_the_results": {"notes": ["By their coarse meshes of k-points, the list's energies can be several meV off.", "The polarisation is averaged over about 0.1 eV, and is negative since it favours the minority spin.", "The opposed moments on Ti are too small to count in the order's name, and over 0.5 μB they would make it ferrimagnetic.", "This is the lowest state found from nine collinear starts. The list's distances and energies, per Fe or Ni atom, are from rougher runs with fewer k-points, on the structure relaxed from parallel spins. With the two compared states relaxed and with the full k-points, the best other state of short period (spins opposed in half of the pairs at 4.97 Å and 2/3 at 7.03 Å) lies 34 meV per Fe or Ni atom higher. An order that turns over less often, as with two layers up and two down, or unevenly, as with one spin in four, lies closer to parallel spins, at +18.0 meV per Fe or Ni atom in the rougher runs, but isn't counted as the best other state. The list leaves out further states, from +42 up."]}}